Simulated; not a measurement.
{"formula": "ScMgPtCu", "space_group": "F-43m", "property": "relaxed structure and formation energy", "method": {"name": "r²SCAN", "program": "our DFT code", "known_error": "On alloys and other crystals with few anions or none in our tests, it missed measured formation enthalpies by 0.05 eV per atom and volumes by 1.5% on average. Its competing phases and elements may have used any of our builds. Put on one zero, their energies agreed within 0.13 meV per atom in nine of ten, but about one magnetic run in fifty ended in another state."}, "notes": ["A learned potential took the relaxation's first steps, and DFT finished it. No distortion of lower symmetry was looked for, except any that an order of spins or orbitals brings, so the crystal may be unstable against one.", "The values with spin–orbit coupling rest on a further run, with no atom moved. All the others leave it out. In our tests on six compounds, our DFT code and VASP differed by 0.01 eV per atom on average in the coupling's effect on the formation energy.", "The hull is built from a list of measured and predicted phases of these elements, in the same method. Most of those were relaxed by a learned potential and then loosely by DFT, which in a few left the potential's cell as it was.", "In our tests the cohesive energies of 22 transition metals missed by 0.4 eV per atom on average, and a compound carries its elements' errors in proportion.", "The states at the Fermi level are averaged over about 0.1 eV.", "The formation energy is relative to hcp Sc (ferromagnetic in r²SCAN, unlike the real metal; the moments lower that metal by about 40 meV per Sc atom), hcp Mg, fcc Pt and fcc Cu.", "Our list of phases has no other structure of this formula, so none was compared."], "structure": {"cell": {"a": 6.393}, "sites": [["Sc", "4a", 0, 0, 0], ["Mg", "4b", 0.5, 0.5, 0.5], ["Pt", "4c", 0.25, 0.25, 0.25], ["Cu", "4d", 0.75, 0.75, 0.75]], "relaxed_in": "r²SCAN", "before_relaxation": {"source": "a calculated one from the Alexandria database", "space_group": "F-43m", "cell": {"a": 6.446}, "sites": [["Sc", "4a", 0, 0, 0], ["Mg", "4b", 0.5, 0.5, 0.5], ["Pt", "4c", 0.25, 0.25, 0.25], ["Cu", "4d", 0.75, 0.75, 0.75]]}}, "values": {"formation_energy_eV_per_atom": -0.709, "energy_above_hull_meV_per_atom": 25, "cohesive_energy_eV_per_atom": 4.54, "band_gap_eV": 0.0, "states_at_fermi_level_per_eV_per_atom": 0.53, "unenhanced_sommerfeld_coefficient_mJ_per_K2_per_mol_of_atoms": 1.24, "density_g_per_cm3": 8.34, "volume_Å3_per_atom": 16.33, "magnetic_order": "none", "formation_energy_with_spin_orbit_eV_per_atom": -0.697, "band_gap_with_spin_orbit_eV": 0.0, "states_at_fermi_level_with_spin_orbit_per_eV_per_atom": 0.51, "dimensions_of_bonding": 3, "is_polar": false, "nearest_neighbours_Å": {"Mg–Pt": 2.77, "Sc–Cu": 2.77, "Sc–Pt": 2.77}, "neighbours": {"Sc": "4 Pt at 2.77 Å, 4 Cu at 2.77 Å and 6 Mg at 3.20 Å", "Mg": "4 Pt at 2.77 Å, 4 Cu at 2.77 Å and 6 Sc at 3.20 Å", "Pt": "4 Sc at 2.77 Å, 4 Mg at 2.77 Å and 6 Cu at 3.20 Å", "Cu": "4 Sc at 2.77 Å, 4 Mg at 2.77 Å and 6 Pt at 3.20 Å"}, "lowest_mixture_of_other_formulas": [{"formula": "ScPt", "space_group": "Cmcm", "share_of_atoms": 0.375, "formation_energy_eV_per_atom": -1.32, "structure_is_from": "OQMD"}, {"formula": "ScMgCu4", "space_group": "F-43m", "share_of_atoms": 0.375, "formation_energy_eV_per_atom": -0.226, "structure_is_by_analogy": true}, {"formula": "Mg3Pt", "space_group": "P6_3cm", "share_of_atoms": 0.25, "formation_energy_eV_per_atom": -0.62, "structure_is_from": "the Materials Project"}], "energy_above_that_mixture_meV_per_atom": 25}, "notes_on_the_results": {"notes": ["The ScPt in the mixture lies 15 meV per atom below a measured form, which is in space group Pm-3m (COD 1523662).", "No lower state came from starting with parallel or opposed spins."]}, "run_times": {"relaxation_and_ground_state": ["The learned potential PET-MAD, first guess at the structure, which DFT may not use (4 atoms): 13 s on 4 vCPUs (AMD EPYC).", "Our DFT code, r²SCAN single point, 7 runs: from 4 s (4 atoms, 5×5×5 k-mesh, spin-polarised) to 15 s (8 atoms, 256 k-points, spin-polarised, light settings) on 4 vCPUs (AMD EPYC), summing to 55 s.", "Our DFT code, r²SCAN relaxation, 2 runs (4 atoms, 4 steps): 7 s (8×8×8 k-mesh) and 17 s (15×15×15 k-mesh) on 4 vCPUs (AMD EPYC).", "Our DFT code, r²SCAN single point with band energies (4 atoms, 9×9×9 k-mesh, bands at 132 k-points): 10 s on 4 vCPUs (AMD EPYC).", "Our DFT code, r²SCAN single point with density of states (4 atoms, 13×13×13 k-mesh): 11 s on 4 vCPUs (AMD EPYC).", "Our DFT code, r²SCAN+SOC single point with density of states (4 atoms, 13×13×13 k-mesh): 13 s on 16 vCPUs (AMD EPYC).", "Together these used 11 vCPU-minutes."]}}